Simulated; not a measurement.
{"formula": "Ni2Mo3O8", "space_group": "P6_3mc", "property": "relaxed structure and ground state", "method": {"name": "optB88-vdW", "program": "VASP 6.6.1", "in_general": "The crystal is relaxed with density functional theory in VASP, a plane-wave PAW code, using optB88-vdW, a nonlocal van der Waals functional, with spin. DFT starts from a learned potential's guess (PET-MAD or PET-OMat) where that lies near the starting structure, and from the starting structure too where the guess goes far. A few collinear magnetic orders are tried wherever a moment survives, and the relaxation keeps the starting symmetry unless such an order lowers it. All this is at 0 K, for perfectly ordered crystals, without zero-point energy, spin–orbit coupling or a Hubbard U. VASP gives the energies, forces and stresses, and our own optimiser moves the atoms and the cell, with the stress corrected for the finite cutoff.", "caveats": ["This functional's exchange is a GGA's, which makes a magnetic insulator's gap far too narrow, or closes it. In our test rev-vdW-DF2 gave NiCl₂ 1.0 eV, where HSE06 gave 4.2."]}, "notes": ["This functional's exchange is a GGA's, which makes a magnetic insulator's gap far too narrow, or closes it. In our test rev-vdW-DF2 gave NiCl₂ 1.0 eV, where HSE06 gave 4.2."], "structure": {"cell": {"a": 5.763, "c": 9.926}, "sites": [["Ni", "2b", "1/3", "2/3", 0], ["Ni", "2b", "1/3", "2/3", 0.4377], ["Mo", "6c", 0.1463, 0.8537, 0.7017], ["O", "2a", 0, 0, 0.0596], ["O", "2b", "1/3", "2/3", 0.8038], ["O", "6c", 0.1696, 0.8304, 0.3188], ["O", "6c", 0.49, 0.51, 0.5847]], "relaxed_in": "optB88-vdW", "starting_structure": "a calculated one from the Materials Cloud three-dimensional crystals database, as copied in the data set Massive Atomic Diversity", "before_relaxation": {"space_group": "P6_3mc", "cell": {"a": 5.716, "c": 9.748}, "sites": [["Ni", "2b", "1/3", "2/3", 0], ["Ni", "2b", "1/3", "2/3", 0.4347], ["Mo", "6c", 0.1466, 0.8534, 0.6994], ["O", "2a", 0, 0, 0.0565], ["O", "2b", "1/3", "2/3", 0.8033], ["O", "6c", 0.1706, 0.8294, 0.3167], ["O", "6c", 0.4892, 0.5108, 0.58]]}}, "values": {"volume_Å3_per_atom": 10.98, "density_g_per_cm3": 6.2, "formation_energy_eV_per_atom": -1.767, "band_gap_eV": 0.15, "least_direct_gap_eV": 0.26, "magnetic_order": "ferromagnetic", "net_spin_moment_μB_per_formula_unit": 4.0, "largest_atomic_spin_moment_μB": 1.51}, "notes_on_the_results": {"notes": ["Relaxed Ni₂Mo₃O₈: space group P6_3mc, 26 atoms in the primitive cell, 10.98 Å³ per atom, 6.20 g/cm³", "Neighbours: Ni1 has 4 O at 1.95 Å [NiO₄ tetrahedron, angles 103 to 115°]. Ni2 has 6 O (3 at 2.02 and 3 at 2.14 Å) [NiO₆ octahedron, angles 79 to 96°]. Mo has 6 O at 1.97 to 2.12 Å and 2 Mo at 2.53 Å [MoO₆ octahedron, angles 79 to 101°]. O1 has 3 Mo at 2.03 Å. O2 has 1 Ni at 1.95 Å and 3 Mo at 2.12 Å. O3 has 2 Mo at 1.97 Å and 1 Ni at 2.02 Å. O4 has 2 Ni at 1.95 and 2.14 Å and 2 Mo at 2.09 Å. The shortest Ni–Mo distance is 3.22 Å and Ni–Ni 3.38 Å.", "DFT ends in this structure from the starting structure. From a learned potential's guess it ends with 20 of the 26 atoms over 0.15 Å from their places here, by up to 0.46 Å for O, in a cell that is strained by up to 2%, and with other spins. That is 1118 meV higher for all 26 atoms together, though on another k-mesh.", "Formation energy: −1.767 eV per atom, from ferromagnetic fcc Ni (space group Fm-3m), bcc Mo (space group Im-3m) and O₂ molecules.", "Magnetism: undecided, since the lowest states are too close to rank with confidence. One has opposed spins and no net moment, and the results here are for another, which is ferromagnetic, with a net moment of 4.00 μB per formula unit (μ₀M = 0.327 T). The moments within atomic spheres, whose radii are about 0.4 of each atom's shortest bond and so grow with it, are Ni1 1.46, Ni2 1.51, Mo 0.03, O2 0.04, O3 0.06, O4 0.14 μB.", "This is the lowest state found from 14 collinear starts. On the structure relaxed from parallel spins, rougher runs with fewer k-points give the states these energies in meV per Ni, by the share of Ni1–Ni2 pairs that are opposed: parallel, 0; 1/3 at 3.38 Å and none at 4.34 Å, +0.9; 1/3 at 3.38 Å and all at 4.34 Å, +2.6; 2/3 at 3.38 Å and all at 4.34 Å, +3.8; all at 3.38 Å and all at 4.34 Å, +8.5. With each relaxed and with the full k-points, the best other state lies 0.1 meV per Ni higher. The gap depends on the order: in optB88-vdW and on the same k-points, the other state, with opposed spins and no net moment, has a gap that is 0.12 eV wider. The list leaves out further states, from +4.8 up.", "Band gap (optB88-vdW): 0.15 eV, indirect, from Γ to a point near k = (0.3, 0.3, 0). Both edges belong to the minority spin. The least direct gap within one spin is 0.26 eV, at M. Here k is in the reciprocal axes of the conventional cell."]}, "run_times": {"this_calculation": ["The learned potential PET-OMat, first guess at the structure, which DFT may not use (26 atoms): 15 s on 4 vCPUs (AMD EPYC).", "VASP, optB88-vdW single point, 52 runs: from 2.4 min (26 atoms, 48 k-points, spin-polarised, light settings) to 70 min (52 atoms, 96 k-points, spin-polarised) on 32 vCPUs, summing to 13 h.", "The learned potential PET-OMat, finite-difference Hessian to precondition DFT's relaxation, 14 runs: from 9 s (26 atoms) to 20 s (52 atoms) on 4 vCPUs, summing to 3.3 min.", "VASP, optB88-vdW relaxation, 14 runs: from 9.8 min (26 atoms, 48 k-points, spin-polarised, 4 steps) to 3.9 h (52 atoms, 16 k-points, spin-polarised, 17 steps) on 32 vCPUs, summing to 21 h.", "VASP, optB88-vdW single point with band energies (26 atoms, 192 k-points, bands at 82 k-points, spin-polarised): 26 min on 32 vCPUs (AMD EPYC).", "Together these used 1091 vCPU-hours."]}}